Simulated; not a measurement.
{"formula": "CaLaTe2", "space_group": "R-3m", "property": "orbital make-up of the electronic states", "method": {"name": "r²SCAN+rVV10, with Löwdin's projections of the states", "program": "our DFT code", "known_error": "In our tests on 61 crystals, our DFT code and VASP agreed within 0.05 eV on a centre and 1 point on a share nine times in ten, but another choice of orbitals often changes a share by 10 to 60% of itself, and typically moves a centre by 0.1 eV, or by 0.3 for an early metal's d and 0.7 for a metal's p."}, "notes": ["Our DFT code projects the states on free atoms' orbitals, made orthogonal by Löwdin's method, and our own script averages over energy, so counts and shares are approximate.", "A shell's centre is the mean energy of the middle 80% of its filled states, over all its element's atoms, and its marks are the means around their 10% and 90% points. Its count includes its share of the bonds, so a formally empty shell has one too.", "Energies are from the Fermi level, and states are counted down to −12 eV, or −17 for La 5d, Te 5s and Te 5p. A shell may have gaps between its marks, so its centre is a mean and needn't be a level. Weight in a distant band can pull a mark far out, and the centre too.", "Densities of states are of both spins, and are converged to about 5%, except beside narrow peaks and in dips. Those at the Fermi level are averaged over about 0.1 eV, so beside a steep edge they take in its tail.", "The rest of the states lies in shells that aren't named, such as most elements' outer s, or in no orbital, as between the atoms. Most metals' empty p shells aren't projected on, so their neighbours' counts and shares take in part of that weight.", "The empty d shell of Ca is projected on for the shares, and not for the counts.", "The d shells of Ca and La are wide enough to take in part of the neighbours' states, so their weight in the filled states and at the Fermi level can be too high.", "The f shell of La is empty in the free atom, so its count is mixed in from other states, and its weight in the filled states and at the Fermi level depends much on the projection.", "These states are calculated without spin–orbit coupling, which would split Te 5p."], "values": {"filled_shells": {"La 5d": {"electrons_per_atom": 2.2, "centre_eV": null, "lower_mark_eV": null, "upper_mark_eV": -0.2}, "La 4f": {"electrons_per_atom": 0.2, "centre_eV": -2.45, "lower_mark_eV": -4.2, "upper_mark_eV": -0.1}, "Te 5s": {"electrons_per_atom": 1.7, "centre_eV": -12.23, "lower_mark_eV": -12.5, "upper_mark_eV": -12.0}, "Te 5p": {"electrons_per_atom": 4.8, "centre_eV": -3.88, "lower_mark_eV": -5.0, "upper_mark_eV": -3.1}}, "states_at_the_fermi_level_per_eV_per_atom": 0.47, "mean_states_per_eV_per_atom_in_ranges_from_the_fermi_level": {"−1.5 to 0 eV": 0.17, "−0.3 to 0 eV": 0.41, "0 to 0.3 eV": 0.52, "0 to 1.5 eV": 2.45}, "shares_at_the_fermi_level_percent": {"La 5d": 63, "Ca 3d": 14, "La 4f": 9, "Te 5p": 7, "the rest": 6}, "states_at_the_fermi_level_per_eV_per_atom_of_its_element": {"Ca 3d": 0.26, "La 5d": 1.18, "La 4f": 0.17, "Te 5s": 0.003, "Te 5p": 0.069}}, "structure": {"cell": {"a": 4.489, "c": 22.464}, "sites": [["Ca", "3a", 0, 0, 0], ["La", "3b", 0, 0, 0.5], ["Te", "6c", 0, 0, 0.2537]], "relaxed_in": "r²SCAN+rVV10", "starting_structure": "a calculated one from the Alexandria database"}, "ground_state": {"method": "r²SCAN+rVV10", "program": "our DFT code", "energy_above_hull_meV_per_atom": 40, "magnetic_order": "none"}, "notes_on_the_results": {"notes": ["Part of La 5d lies far down, among the s bands, which pull its lower mark down to −8.8 eV, and can pull its centre too, which comes out at −3.13 eV, so neither is given as a value.", "Within 1.5 eV of the Fermi level the density of states, per eV and atom and averaged over about 0.1 eV, is highest (7.70) at +1.30 eV. It stays above half of that from +1.07 to +1.48 eV. Unaveraged, it is under 0.002, as in a gap or a very light band, from about −2.37 to −1.07 eV."]}, "run_times": {"this_property": ["Our DFT code, r²SCAN+rVV10 single point with density of states, 2 runs (4 atoms, 9×9×9 k-mesh, 17×17×17 k-mesh for the density of states): 20 to 31 s each on 16 vCPUs (Intel Xeon).", "Of these, the runs added for the analysis of the shells (methods run: r²SCAN+rVV10) used 8.3 vCPU-minutes.", "Of these, the runs added for the analysis of the Fermi level (methods run: r²SCAN+rVV10) used 5.3 vCPU-minutes.", "A calculation may also rest on runs that weren't added for it."]}}